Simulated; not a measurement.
{"formula": "V2Pd6Cu", "space_group": "Fmmm", "property": "altermagnetism and spin splitting", "method": {"name": "r²SCAN", "program": "dft", "known_error": "Its classing of a given order agreed with a second analysis for all 137 antiferromagnets in our tests, so it is as sure as the calculated order and structure."}, "notes": ["The remaining notes are on the crystal's structure and ground state.", "r²SCAN can give a metal moments that are too large, or that the real one lacks, and can choose the wrong order."], "caution": "The crystal's structure or ground state is in some doubt; see the notes after the results.", "values": {"is_altermagnet": false, "largest_spin_moment_within_a_sphere_μB": 1.53}, "structure": {"cell": {"a": 3.918, "b": 11.145, "c": 11.757}, "sites": [["V", "8i", 0, 0, 0.3362], ["Pd", "8h", 0, 0.3422, 0], ["Pd", "16m", 0, 0.1564, 0.167], ["Cu", "4a", 0, 0, 0]], "relaxed_in": "r²SCAN", "starting_structure": "a calculated one from the Alexandria database"}, "ground_state": {"method": "r²SCAN", "program": "dft", "energy_above_hull_meV_per_atom": 13, "magnetic_order": "antiferromagnetic", "kind_of_order_is_decided_in_this_method": false}, "notes_on_the_results": {"notes": ["In the calculated order, spins are parallel out to 2.82 Å, and opposed in all of the V–V pairs at 3.85 Å and in none at 3.92 Å. The real crystal's pattern can be another.", "It isn't an altermagnet, since a translation takes one spin's atoms to the other's, which makes the two spins' bands the same at every k-point. None of the orders that were searched is one.", "The remaining notes are on the crystal's structure and ground state.", "The magnetic order is undecided, since the lowest states are too close to rank with confidence."]}}